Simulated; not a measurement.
{"formula": "Mn(SeO3)2", "space_group": "P2_1/c", "property": "surface energy and band edges", "of": {"face": "(0 0 1)", "terminations": ["O, with Mn at 0.09 Å beneath it as cut", "O, with Se at 0.84 Å beneath it as cut"]}, "method": {"name": "r²SCAN+U (U = 1.7 eV on Mn) on a slab, with HSE06 for the band edges that are marked so", "program": "dft", "known_error": "Magnets with a gap are untested, and on ten faces of other crystals ionisation energies were on average 0.8 eV too low in r²SCAN and 0.4 eV off in HSE06, and up to 1.7 and 1.1 too low. No slab in those tests had a U."}, "notes": ["The slab was started in the crystal's magnetic order, and no other was tried at the face.", "The band edges are the crystal's own, and leave out the face's states in the gap, which either side may hold.", "The moments are sizes, for each element's outermost atoms, however deep those lie. Each is within a sphere whose radius is about 0.4 of its atom's shortest bond, so a change in that bond at the face changes the value by that alone.", "The cut breaks 5.8 Mn–O (1.89 to 1.91 Å) and 2.9 Se–O (1.73 Å) bonds per nm², for the two new faces together.", "The slab's two sides differ, so its energy and stress are their means, and any pair of numbers is in the order of the terminations.", "With a U, the d or f electrons at a face may have several states, and no other was sought.", "The slab is bare and stoichiometric. A learned potential (PET-OMat) chose its cut and starting positions, from which r²SCAN+U relaxed it, with its middle held. A reconstruction may have been missed.", "The remaining notes are on the crystal's structure and ground state.", "In our tests on oxides, the gap in r²SCAN with a U missed measured ones by 0.5 eV on average, and was about as often too wide as too narrow.", "r²SCAN+U can choose the wrong magnetic order, or give one to a crystal that really has none."], "caution": "Some of these results are doubtful; see the notes after them.", "values": {"mean_surface_energy_J_per_m2": 0.84, "ionisation_energy_eV": [8.0, 8.3], "electron_affinity_eV": [5.99, 6.28], "ionisation_energy_hse06_eV": [8.69, 9.04], "electron_affinity_hse06_eV": [5.66, 6.01], "filled_surface_states_above_valence_top_eV": 0.97, "mean_tensile_surface_stress_averaged_over_directions_N_per_m": 0.3, "outer_atoms_move_out_from_slab_middle_A": [{"O": 0.57}, {"O": 0.22}], "moment_within_spheres_of_topmost_atoms_μB": [{"Mn": 2.36}, {"Mn": 2.64}], "their_moment_within_spheres_in_the_crystal_μB": [{"Mn": 2.62}, {"Mn": 2.62}]}, "structure": {"cell": {"a": 5.074, "b": 6.812, "c": 8.817, "beta": 124.28}, "sites": [["Mn", "2a", 0, 0, 0], ["Se", "4e", 0.3126, 0.1733, 0.7989], ["O", "4e", 0.1946, 0.0863, 0.2451], ["O", "4e", 0.2866, 0.7172, 0.5862], ["O", "4e", 0.2922, 0.1603, 0.9881]], "relaxed_in": "r²SCAN+U (U = 1.7 eV on Mn)", "starting_structure": "a calculated one from the Materials Project", "slab": {"atoms": 54, "thickness_A": 21.9, "surface_cell": {"a": 5.07, "b": 6.81, "gamma": 90.0}}}, "ground_state": {"method": "r²SCAN+U", "program": "dft", "energy_above_hull_meV_per_atom": 0, "magnetic_order": "ferromagnetic"}, "notes_on_the_results": {"notes": ["Relaxing moves O atoms by up to 2.0 Å, so the values are of a face that has rearranged, and may no longer end as it was cut.", "Another cut of this face gives 0.76 J/m².", "Another cut of this face, which the learned potential puts about as low or lower, wasn't calculated to the end or failed a check."]}, "run_times": {"this_property": ["The learned potential PET-OMat, first guess at the structure, which DFT may not use (18 atoms): 11 s on 4 vCPUs (AMD EPYC).", "The learned potential PET-OMat, screening and relaxations of candidate slabs, 3 runs (at most 96 atoms): from 2.3 min (1 face) to 5.8 min (12 faces) on 16 vCPUs, summing to 12 min.", "r²SCAN+U relaxation in a fixed cell, 9 runs (spin-polarised, cell with vacuum): from 95 s (36 atoms, 12 k-points, 9 steps) to 6.9 min (54 atoms, 32 k-points, 10 steps) on 16 vCPUs (AMD EPYC), summing to 33 min.", "r²SCAN+U single point, 19 runs (spin-polarised): from 14 s (18 atoms, 120 k-points) to 7.7 min (90 atoms, 66 k-points, cell with vacuum) on 16 vCPUs (AMD EPYC), summing to 37 min.", "r²SCAN+U single point (18 atoms, 48 k-points, spin-polarised): 21 s on 4 vCPUs (AMD EPYC).", "r²SCAN+U single point (108 atoms, 44 k-points, spin-polarised, cell with vacuum): 17 min on 32 vCPUs (AMD EPYC).", "r²SCAN+U single point with band energies, 4 runs (spin-polarised, cell with vacuum): from 2.3 min (54 atoms, 12 k-points, bands at 29 k-points) to 8.9 min (90 atoms, 66 k-points, bands at 22 k-points) on 16 vCPUs (AMD EPYC), summing to 20 min.", "r²SCAN+U single point with band energies (18 atoms, 36 k-points, bands at 1 k-point, spin-polarised): 19 s on 4 vCPUs (AMD EPYC).", "HSE06 single point with band energies (18 atoms, 36 k-points, bands at 5 k-points, spin-polarised): 58 s on 16 vCPUs (AMD EPYC).", "HSE06 single point, unfinished (54 atoms, 12 k-points, spin-polarised, cell with vacuum): 6.7 h on 16 vCPUs (AMD EPYC).", "HSE06 single point, 2 runs (36 atoms, spin-polarised, cell with vacuum): 14 min (6 k-points) and 35 min (12 k-points) on 16 vCPUs (AMD EPYC).", "HSE06 single point (72 atoms, 6 k-points, spin-polarised, cell with vacuum): 99 min on 32 vCPUs (AMD EPYC).", "Together these used 209 vCPU-hours.", "These runs were for 5 cuts of its faces together."]}}